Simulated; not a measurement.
{"material": "amorphous Hf₀.₉Al₀.₁O₁.₁₉N₀.₅₁ on Ga₂AsP", "family": "amorphous insulators on silicon, germanium and other cubic channels", "design": {"channel": "Ga2AsP", "host": "Hf", "guest": "Al", "share": 0.1, "nitrogen": 0.3}, "what": "one cell of amorphous Hf₀.₉Al₀.₁O₁.₁₉N₀.₅₁", "formula": "Al4Hf35N20O46", "method": "Quenched from the melt with the learned potential PET-MAD, which also gave the vibrations, and relaxed with its cell in r²SCAN (our DFT code). The gap with vibrations is from one snapshot, so its difference from the gap at rest is noisy. A gap is at Γ. It passes over one filled level for every 20 anions, and up to as many empty ones that are spread over fewer than ten atoms. The optical permittivity is from r²SCAN in VASP.", "check_against_measurements": {"summary": "This method failed its check, against internal photoemission from one group on 12 channels and photoemission from seven groups on silicon. Between channels, a change in the insulator's conduction edge over the channel's valence edge was 0.68 eV off (root mean square), where 0.5 was allowed and predicting no change gives 0.70. A change of insulator was 0.69 eV off for electrons, against 0.64, and 0.87 for holes, against 0.92. Without silica, both were about twice as far off as predicting no change. Against internal photoemission, the conduction edges of insulators other than silica lay 0.5 eV too low on silicon, on average, and 0.5 eV too high on germanium. Barriers for holes were 0.7 eV too high on average, and Al₂O₃'s and HfO₂'s on silicon 0.9 to 2.3 eV too high. Nine of the alloy channels weren't compared, SiGe among them. The channel's gap, which the barrier for electrons subtracts, is unchecked, as are the density, the permittivity and the bonds.", "properties": {}}, "caveats": ["By our own rule, a cell is partly crystallised if its cations' strongest Bragg peak is over half a perfect crystal's. Glassy ones have 0.15 to 0.4 of it, and some lie between.", "The hybrid's gaps of these glasses can miss those of real films by about 2 eV either way. Silica's is 9.9 eV against a measured 8.9 (Afanas'ev and Stesmans, 2000)."], "quench_ps": 13.8, "partly_crystallised": false, "density_g_cm3": 9.035, "optical_permittivity_zz": 5.018, "gap_ev": {"r2scan": 3.519, "hse06": 4.344, "dielectric_dependent_pbe0": 4.684, "dielectric_dependent_pbe0_with_vibrations": 4.552}, "cations": {"Al": {"anions_around": 4.25, "median_bond_angstrom": 1.802}, "Hf": {"anions_around": 6.057, "median_bond_angstrom": 2.123}}, "largest_force_left_ev_angstrom": 0.032, "structure_from_learned_potential": {"lattice_angstrom": [[11.036, 0.0, 0.0], [0.0, 11.036, 0.0], [0.0, 0.0, 11.036]], "sites_fractional": [["O", 0.2033, 0.4673, 0.9208], ["O", 0.0697, 0.854, 0.3486], ["O", 0.0511, 0.6272, 0.2334], ["O", 0.3256, 0.3752, 0.3754], ["O", 0.7799, 0.4003, 0.3371], ["O", 0.702, 0.5953, 0.1522], ["Hf", 0.0887, 0.4668, 0.089], ["Hf", 0.7496, 0.5165, 0.4942], ["Hf", 0.392, 0.4022, 0.0967], ["Hf", 0.0255, 0.1852, 0.8957], ["Hf", 0.3346, 0.8454, 0.83], ["Hf", 0.6011, 0.6727, 0.0043], ["Hf", 0.7622, 0.8769, 0.539], ["N", 0.3253, 0.8238, 0.4035], ["O", 0.4298, 0.6234, 0.2654], ["O", 0.9853, 0.5436, 0.7347], ["Hf", 0.7029, 0.1351, 0.0479], ["N", 0.5184, 0.3657, 0.228], ["O", 0.9348, 0.5198, 0.4425], ["Hf", 0.9449, 0.9612, 0.2498], ["O", 0.8919, 0.2519, 0.7882], ["O", 0.382, 0.2876, 0.9498], ["Hf", 0.6921, 0.2445, 0.4054], ["Al", 0.5671, 0.9015, 0.7021], ["O", 0.6815, 0.7934, 0.7044], ["O", 0.7161, 0.216, 0.22], ["N", 0.5974, 0.3814, 0.4911], ["O", 0.0712, 0.7798, 0.5878], ["O", 0.308, 0.3037, 0.5932], ["Hf", 0.2574, 0.6755, 0.2691], ["Hf", 0.8613, 0.9128, 0.947], ["Hf", 0.2597, 0.7872, 0.5723], ["O", 0.0642, 0.3374, 0.5441], ["Hf", 0.2228, 0.125, 0.6169], ["O", 0.5251, 0.1521, 0.449], ["O", 0.0143, 0.5979, 0.9836], ["N", 0.4128, 0.0148, 0.2618], ["O", 0.2569, 0.5171, 0.149], ["Hf", 0.6596, 0.7391, 0.2878], ["O", 0.535, 0.0713, 0.046], ["O", 0.4456, 0.8648, 0.6061], ["N", 0.6959, 0.3154, 0.988], ["Hf", 0.8166, 0.6585, 0.7318], ["Hf", 0.2301, 0.9555, 0.3107], ["O", 0.8971, 0.472, 0.1516], ["O", 0.5772, 0.8079, 0.1434], ["N", 0.8302, 0.7009, 0.542], ["Al", 0.3757, 0.5535, 0.6777], ["N", 0.7671, 0.4729, 0.6734], ["N", 0.2305, 0.9425, 0.6866], ["Al", 0.9366, 0.4384, 0.3055], ["N", 0.027, 0.9988, 0.8947], ["O", 0.8673, 0.9759, 0.423], ["Hf", 0.427, 0.9094, 0.108], ["N", 0.2569, 0.1111, 0.4244], ["O", 0.6404, 0.0154, 0.6186], ["O", 0.9734, 0.1468, 0.324], ["N", 0.2647, 0.8223, 0.1576], ["N", 0.1087, 0.0272, 0.175], ["N", 0.1502, 0.2219, 0.7746], ["Hf", 0.4742, 0.9512, 0.4406], ["N", 0.3064, 0.9876, 0.9706], ["N", 0.4664, 0.4321, 0.7439], ["O", 0.2183, 0.4853, 0.6882], ["O", 0.4512, 0.7619, 0.9541], ["O", 0.6872, 0.5956, 0.8582], ["Hf", 0.495, 0.2894, 0.6199], ["Hf", 0.1434, 0.9093, 0.0321], ["Hf", 0.691, 0.3996, 0.1502], ["Hf", 0.7619, 0.1236, 0.7165], ["N", 0.7529, 0.0497, 0.8867], ["O", 0.3902, 0.1662, 0.7333], ["Hf", 0.0373, 0.9205, 0.7125], ["Hf", 0.8959, 0.6649, 0.1169], ["O", 0.2902, 0.2499, 0.1726], ["Hf", 0.4782, 0.4866, 0.3768], ["O", 0.3797, 0.5498, 0.5211], ["Hf", 0.1336, 0.608, 0.8243], ["O", 0.8661, 0.9765, 0.6621], ["N", 0.8223, 0.2217, 0.5402], ["O", 0.9285, 0.789, 0.8044], ["Hf", 0.9946, 0.7009, 0.4279], ["Hf", 0.1104, 0.2113, 0.2079], ["O", 0.0821, 0.3817, 0.2836], ["Hf", 0.4233, 0.1083, 0.9057], ["N", 0.3055, 0.6902, 0.7291], ["O", 0.8258, 0.0085, 0.1155], ["O", 0.7739, 0.7579, 0.0026], ["O", 0.5272, 0.4992, 0.0057], ["O", 0.6221, 0.6075, 0.4053], ["O", 0.9794, 0.8341, 0.092], ["Hf", 0.2836, 0.3422, 0.7968], ["O", 0.0516, 0.0705, 0.5838], ["O", 0.1692, 0.6206, 0.4419], ["O", 0.4911, 0.9573, 0.824], ["Hf", 0.3861, 0.1961, 0.3201], ["Hf", 0.9309, 0.3731, 0.6602], ["Al", 0.9384, 0.1158, 0.4791], ["N", 0.6298, 0.873, 0.4051], ["N", 0.0549, 0.283, 0.0499], ["O", 0.8456, 0.7569, 0.2814], ["Hf", 0.6354, 0.418, 0.8363], ["O", 0.1699, 0.7783, 0.8976], ["O", 0.628, 0.251, 0.7397], ["Hf", 0.2053, 0.4371, 0.4968]]}, "structure_after_r2scan": {"lattice_angstrom": [[11.146, -0.203, 0.072], [-0.203, 10.916, -0.004], [0.072, -0.004, 11.139]], "sites_fractional": [["O", 0.197, 0.4635, 0.9206], ["O", 0.0619, 0.8479, 0.3561], ["O", 0.9832, 0.6186, 0.2703], ["O", 0.3256, 0.3768, 0.3788], ["O", 0.7762, 0.4131, 0.3349], ["O", 0.696, 0.5984, 0.1516], ["Hf", 0.0789, 0.4566, 0.0801], ["Hf", 0.7472, 0.5194, 0.497], ["Hf", 0.3844, 0.4054, 0.1013], ["Hf", 0.013, 0.1787, 0.8869], ["Hf", 0.3373, 0.8433, 0.839], ["Hf", 0.597, 0.6745, 0.0035], ["Hf", 0.7598, 0.8787, 0.5372], ["N", 0.324, 0.8209, 0.4039], ["O", 0.4475, 0.6277, 0.2649], ["O", 0.9869, 0.5463, 0.7319], ["Hf", 0.7138, 0.1386, 0.0464], ["N", 0.5112, 0.365, 0.2293], ["O", 0.933, 0.4984, 0.4673], ["Hf", 0.9379, 0.953, 0.2517], ["O", 0.9014, 0.2617, 0.7685], ["O", 0.3783, 0.2874, 0.9549], ["Hf", 0.6963, 0.2467, 0.401], ["Al", 0.5657, 0.9015, 0.6977], ["O", 0.6758, 0.7907, 0.6993], ["O", 0.716, 0.2213, 0.2161], ["N", 0.598, 0.3797, 0.4896], ["O", 0.0826, 0.7683, 0.5997], ["O", 0.3145, 0.3019, 0.597], ["Hf", 0.2805, 0.676, 0.2771], ["Hf", 0.8698, 0.9143, 0.9502], ["Hf", 0.2686, 0.7914, 0.5802], ["O", 0.0756, 0.3256, 0.5434], ["Hf", 0.2233, 0.1236, 0.6163], ["O", 0.5286, 0.1516, 0.4431], ["O", 0.0136, 0.5978, 0.9871], ["N", 0.4121, 0.0185, 0.2595], ["O", 0.2474, 0.5199, 0.1517], ["Hf", 0.6463, 0.744, 0.2841], ["O", 0.5474, 0.0675, 0.0372], ["O", 0.4463, 0.8708, 0.6002], ["N", 0.6933, 0.3181, 0.9853], ["Hf", 0.8107, 0.6617, 0.7323], ["Hf", 0.2248, 0.9525, 0.3145], ["O", 0.8851, 0.4654, 0.1374], ["O", 0.5731, 0.8121, 0.1381], ["N", 0.8343, 0.7037, 0.5415], ["Al", 0.3799, 0.5536, 0.6807], ["N", 0.7624, 0.4752, 0.6754], ["N", 0.2316, 0.9425, 0.6888], ["Al", 0.9325, 0.4597, 0.3012], ["N", 0.0379, 0.9915, 0.8944], ["O", 0.8659, 0.9764, 0.4242], ["Hf", 0.4282, 0.9139, 0.1095], ["N", 0.2635, 0.106, 0.4272], ["O", 0.6459, 0.0169, 0.6189], ["O", 0.9754, 0.1427, 0.3233], ["N", 0.2664, 0.819, 0.1617], ["N", 0.1103, 0.0206, 0.1804], ["N", 0.1512, 0.2123, 0.7761], ["Hf", 0.4763, 0.9569, 0.4362], ["N", 0.3127, 0.9894, 0.9741], ["N", 0.4706, 0.4317, 0.7445], ["O", 0.2231, 0.4821, 0.6924], ["O", 0.4505, 0.7597, 0.9522], ["O", 0.6834, 0.5983, 0.859], ["Hf", 0.4974, 0.2871, 0.6251], ["Hf", 0.1461, 0.908, 0.0354], ["Hf", 0.6873, 0.4025, 0.1465], ["Hf", 0.7697, 0.1289, 0.712], ["N", 0.7907, 0.0708, 0.8888], ["O", 0.3901, 0.165, 0.7369], ["Hf", 0.0385, 0.9186, 0.7105], ["Hf", 0.8817, 0.664, 0.117], ["O", 0.2834, 0.2522, 0.1783], ["Hf", 0.4847, 0.4841, 0.3814], ["O", 0.3853, 0.5531, 0.524], ["Hf", 0.1331, 0.6055, 0.8261], ["O", 0.8669, 0.9778, 0.663], ["N", 0.8237, 0.2231, 0.5339], ["O", 0.9258, 0.7901, 0.8037], ["Hf", 0.0026, 0.6927, 0.4455], ["Hf", 0.1038, 0.2086, 0.2023], ["O", 0.064, 0.3832, 0.2628], ["Hf", 0.4319, 0.1123, 0.906], ["N", 0.3104, 0.6909, 0.7319], ["O", 0.833, 0.0128, 0.1153], ["O", 0.7703, 0.7601, 0.9976], ["O", 0.5239, 0.4992, 0.0128], ["O", 0.6251, 0.6113, 0.4094], ["O", 0.9799, 0.8294, 0.0901], ["Hf", 0.2814, 0.3364, 0.8015], ["O", 0.0545, 0.0633, 0.5772], ["O", 0.1698, 0.6066, 0.4317], ["O", 0.4937, 0.9588, 0.8202], ["Hf", 0.3879, 0.1986, 0.3176], ["Hf", 0.9344, 0.3848, 0.6399], ["Al", 0.9421, 0.1169, 0.4777], ["N", 0.6273, 0.8773, 0.4052], ["N", 0.0501, 0.272, 0.0408], ["O", 0.8205, 0.7854, 0.2578], ["Hf", 0.6386, 0.4183, 0.8333], ["O", 0.1748, 0.7724, 0.9053], ["O", 0.6283, 0.2455, 0.7416], ["Hf", 0.2145, 0.4354, 0.5045]]}, "run_times": ["r²SCAN and HSE06 on the channel's crystal in our DFT code (8 atoms): 49 s on 16 vCPUs (AMD EPYC).", "melt, quench and vibrations of the glass with PET-MAD, 6 runs (105 atoms): 884 to 3,028 s each on 4 vCPUs (AMD EPYC, Intel Xeon).", "r²SCAN relaxation of the glass in our DFT code, 6 runs (105 atoms): 165 to 512 s each on 16 vCPUs (AMD EPYC, Intel Xeon).", "levels of the glass in our DFT code, once with HSE06 and twice with dielectric-dependent PBE0, 6 runs (105 atoms): 536 to 952 s each on 16 vCPUs (AMD EPYC, Intel Xeon).", "melt and quench of the insulator on the channel with PET-MAD, 10 runs (225 atoms): 1,006 to 1,425 s each on 16 vCPUs (AMD EPYC, Intel Xeon).", "r²SCAN relaxation of the stack in our DFT code, 10 runs (225 atoms): 273 to 801 s each on 16 vCPUs (AMD EPYC, Intel Xeon)."]}